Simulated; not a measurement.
{"formula": "GaGeBr", "space_group": "Cmcm", "property": "electric field gradients and quadrupole couplings", "method": {"name": "r²SCAN+rVV10", "program": "dft", "known_error": "In our tests on 74 crystals, 83 quadrupole couplings of various elements lay typically 10% from the measured ones, and within 25% four times in five, though small ones can be far off."}, "notes": ["The gradients are for atoms at rest. Vzz is the tensor's principal value of largest size. A coupling is the size of eQVzz/h, for the isotope's tabulated quadrupole moment Q (Stone, IAEA, INDC(NDS)-0833, 2021)."], "caution": "The crystal's structure or ground state is in some doubt; see the notes after the results.", "structure": {"cell": {"a": 4.248, "b": 19.35, "c": 3.869}, "sites": [["Ga", "4c", 0, 0.099, 0.25], ["Ge", "4c", 0, 0.5383, 0.25], ["Br", "4c", 0, 0.8162, 0.25]], "relaxed_in": "r²SCAN+rVV10", "starting_structure": "a calculated one from the Alexandria database"}, "values": {"sites": {"Ga": {"Vzz_1e21_V_per_m2": -16.9, "asymmetry": 0.32, "isotope": "69Ga", "quadrupole_coupling_size_MHz": 69.9, "highest_NQR_line_MHz": 35.5}, "Ge": {"Vzz_1e21_V_per_m2": -1.82, "asymmetry": 0.24, "isotope": "73Ge", "quadrupole_coupling_size_MHz": 8.62, "highest_NQR_line_MHz": 1.43}, "Br": {"Vzz_1e21_V_per_m2": -30.1, "asymmetry": 0.56, "Vzz_axis": "along a", "isotope": "79Br", "quadrupole_coupling_size_MHz": 225, "highest_NQR_line_MHz": 118}}}, "ground_state": {"method": "r²SCAN+rVV10", "program": "dft", "energy_above_hull_meV_per_atom": 0, "magnetic_order": "none"}, "notes_on_the_results": {"notes": ["By Löwdin's projections, Br's p orbital along the axis of Vzz holds 1.93 electrons, and the two across it 1.65 each on average. These counts move charge from anions to cations, so they compare only between sites with like neighbours, and to about 0.03 electron. In our tests such counts followed large changes of a gradient, but not always those of about 10%.", "The remaining notes are on the crystal's structure and ground state.", "At its size, the gap in r²SCAN+rVV10 is typically 20 to 40% too narrow, by our tests, and can be under half the real one."]}, "run_times": {"this_property": ["r²SCAN+rVV10 single point with electric field gradients (6 atoms, 270 k-points): 16 s on 4 vCPUs (Intel Xeon).", "r²SCAN+rVV10 single point (6 atoms, 270 k-points): 28 s on 4 vCPUs (Intel Xeon).", "Together these used 2.9 vCPU-minutes."]}}